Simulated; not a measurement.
{"material": "La5RuPb3", "space_group": "P6_3/mcm (193)", "method": "Plane-wave PAW DFT in our DFT code, on a perfect, fully ordered crystal, which may really be disordered, or stable only at another pressure or temperature. The main method, r²SCAN, relaxed it at 0 K within its space group, and searched its primitive cell for a lower electronic or magnetic state. Its Fermi surface is in r²SCAN, PBEsol, LAK (the meta-GGA of Lebeda, Aschebrock and Kümmel), HSE06 and r²SCAN with spin–orbit coupling, all from that structure and any moments, with no further search. Spin–orbit coupling is left out unless it's named. The interpolated bands were cut into sheets at a row of energies, for a thermal mean at 295 K, and Chambers's formula was summed over the electrons' semiclassical orbits on them, without magnetic breakdown. Except in any section on phonons, the scattering isn't calculated. Every state is assumed to have either the same mean free path λ or the same relaxation time, whose size then cancels from the weak-field Hall coefficient. In r²SCAN, PBEsol, LAK, HSE06 and r²SCAN with spin–orbit coupling the sheets are the program's coarser ones, since the run with the usual ones failed. The Hall tensors for assumed scattering in r²SCAN, PBEsol, LAK, HSE06 and r²SCAN with spin–orbit coupling, at 295 K, and any bands' parts of them, come instead from further runs, in which our own code summed the weak-field limit of Chambers's formula over the sheets' triangles, with no orbits. Those sheets were cut at the usual accuracy. In r²SCAN and HSE06 that sum took a denser row of energies, since its terms change sharply with energy.", "definitions": "The Hall tensor R is that of E = (R B) × J, and is negative for electrons. Its mean is a third of its trace. The Hall density is 1/|eR|, from that mean, and counts the carriers only for a single round pocket. ρλ is the resistivity times an equal path, and its mean is that of the mean conductivity. The Hall mobility is the size of the mean R over the mean resistivity, so in an anisotropic metal it mixes directions. It's left out where the anisotropy is extreme, or puts it above the mobility for every choice of axes. The ballistic conductance is per area of the named plane. x lies along a, y in the plane of a and b, and z at right angles to both.", "tests": "Our tests, as shares of a Hall tensor's largest component (or of 0.5e-10 m³/C, if that is more), for assumed scattering: in the main method, finer meshes and sheets moved about 4,000 metals' tensors at 0 K by a median 0.3%, about one in 100 by over 10%, and the worst by 56%. Our own sum over the triangles stands in for the orbits where the usual sheets failed, where ρλ differs over tenfold between directions, or where the tensors at 0 and 295 K lie very far apart. In PBEsol, VASP with BoltzTraP2 repeated 131 cells of up to 8 atoms within a median 2.5% for equal paths and 5% for equal times, though a tenth were over about 20% off, and the worst 73%. The finer settings moved the mean transverse magnetoresistance at 100 T nm by a median 0.3% of itself and up to 20%, where it's over 0.001%. HSE06's k-mesh is twice as coarse as the others', and neither it nor the phonons' meshes were tested.", "lab_check": "Our Hall coefficients missed their lab check, which was fixed beforehand for equal paths. In 15 nonmagnetic compounds at room temperature, two of them silicides and none an aluminide, the main method's differed from the measured ones by a median 59%, with one sign wrong, and 5 of 14 elements' signs were wrong too. For equal times the compounds' differed by 57%, with no sign wrong. With the phonons' own scattering they differed by 39%, with no sign wrong, in the 14 that gave a value. Most of the measurements are of films or were read off figures, and three doubtful ones were left out. Other studies of three of our worst misses, which we looked for only afterwards, differ from those used by up to tenfold and lie nearer to ours, so these figures may overstate our errors up to twofold.", "series": ["Crystals in P6_3/mcm with 4+6 La, 6 Pb and 2 X in the primitive cell: Hall coefficients"], "doubts": ["Some of these results are doubtful; see the notes after them."], "with_the_phonons'_scattering": "Its phonons weren't calculated, so its stability is unchecked too.", "Hall_coefficient_at_295_K_for_assumed_scattering_1e-10_m3_C": {"r²SCAN": {"equal_mean_free_paths": {"field along a": 2.26, "field along c": 7.17, "mean": 3.9}, "equal_relaxation_times": {"field along a": -4.04, "field along c": -0.578, "mean": -2.88}}, "PBEsol": {"equal_mean_free_paths": {"field along a": 2.42, "field along c": 7.31, "mean": 4.05}, "equal_relaxation_times": {"field along a": 1.76, "field along c": 5.63, "mean": 3.05}}, "LAK": {"equal_mean_free_paths": {"field along a": 0.253, "field along c": 9.96, "mean": 3.49}, "equal_relaxation_times": {"field along a": -4.55, "field along c": 2.6, "mean": -2.16}}, "HSE06": {"equal_mean_free_paths": {"field along a": -3.14, "field along c": 1.5, "mean": -1.6}, "equal_relaxation_times": {"field along a": -3.71, "field along c": 0.972, "mean": -2.15}}, "r²SCAN with spin–orbit coupling": {"equal_mean_free_paths": {"field along a": -1.0, "field along c": -11.6, "mean": -4.55}, "equal_relaxation_times": {"field along a": -6.84, "field along c": -18.7, "mean": -10.8}}}, "its_mean_for_equal_paths": {"sign": "The methods disagree on its sign.", "range_across_methods_1e-10_m3_C": 8.6, "as_percent_of_their_mean_size": 240.0, "equal_times_give_the_opposite_sign_in": ["r²SCAN", "LAK"]}, "from_that_mean": {"PBEsol": {"sign": "as of holes", "Hall_density_1e22_per_cm3": 1.54, "Hall_density_per_atom": 0.502, "Hall_mobility_for_each_nm_of_path_cm2_V_s": 1.13}, "HSE06": {"sign": "as of electrons", "Hall_density_1e22_per_cm3": 3.91, "Hall_density_per_atom": 1.27, "Hall_mobility_for_each_nm_of_path_cm2_V_s": 0.426}, "r²SCAN with spin–orbit coupling": {"sign": "as of electrons", "Hall_density_1e22_per_cm3": 1.37, "Hall_density_per_atom": 0.447, "Hall_mobility_for_each_nm_of_path_cm2_V_s": 0.953}}, "by_band_in_r²SCAN_for_equal_paths": {"about": "The bands near the Fermi level, upwards in energy, but for those with next to no part. Two that a screw axis sticks together on a face of the zone count as one.", "bands": [{"percent_of_the_conductivity": 0.0, "part_of_the_mean_Hall_coefficient_1e-10_m3_C": 0.019}, {"percent_of_the_conductivity": 10.5, "part_of_the_mean_Hall_coefficient_1e-10_m3_C": 7.39}, {"percent_of_the_conductivity": 89.4, "part_of_the_mean_Hall_coefficient_1e-10_m3_C": -3.51}, {"percent_of_the_conductivity": 0.0, "part_of_the_mean_Hall_coefficient_1e-10_m3_C": -0.007}]}, "magnetoresistance": {"about": "The rise of the resistivity in a field, in % and to no finer than 0.001, for equal paths. It depends only on the field times the path. A mean is over fields and currents along x, y and z. These values have no lab check.", "transverse_mean": {"r²SCAN": {"100 T nm": 4.3, "1000 T nm": 110.0}, "PBEsol": {"100 T nm": 4.4, "1000 T nm": 110.0}, "LAK": {"100 T nm": 4.3, "1000 T nm": 110.0}, "HSE06": {"100 T nm": 4.0, "1000 T nm": 110.0}, "r²SCAN with spin–orbit coupling": {"100 T nm": 3.6, "1000 T nm": 110.0}}, "longitudinal_mean": {"r²SCAN": {"100 T nm": 2.4, "1000 T nm": 39.0}, "PBEsol": {"100 T nm": 2.3, "1000 T nm": 34.0}, "LAK": {"100 T nm": 2.4, "1000 T nm": 40.0}, "HSE06": {"100 T nm": 2.3, "1000 T nm": 38.0}, "r²SCAN with spin–orbit coupling": {"100 T nm": 1.7, "1000 T nm": 36.0}}, "in_r²SCAN_at_100_T_nm": {"field along x": {"current along x": 3.3, "current along y": 6.8, "current along z": 3.1}, "field along y": {"current along x": 6.8, "current along y": 3.3, "current along z": 3.1}, "field along z": {"current along x": 3.1, "current along y": 3.1, "current along z": 0.73}}}, "Fermi_surface": {"r²SCAN": {"rho_lambda_1e-16_ohm_m2": {"along a": 65.7, "along c": 21.3, "mean": 38.7}, "mean_speed_1e5_m_s": 2.31, "ballistic_conductance_1e15_S_m2": {"(0001)": 0.286, "(10-10)": 0.139, "(11-20)": 0.14, "(10-11)": 0.232}}, "PBEsol": {"rho_lambda_1e-16_ohm_m2": {"along a": 56.3, "along c": 20.7, "mean": 35.7}, "mean_speed_1e5_m_s": 2.19, "ballistic_conductance_1e15_S_m2": {"(0001)": 0.296, "(10-10)": 0.154, "(11-20)": 0.155, "(10-11)": 0.248}}, "LAK": {"rho_lambda_1e-16_ohm_m2": {"along a": 71.3, "along c": 20.3, "mean": 38.8}, "mean_speed_1e5_m_s": 2.49, "ballistic_conductance_1e15_S_m2": {"(0001)": 0.294, "(10-10)": 0.131, "(11-20)": 0.132, "(10-11)": 0.237}}, "HSE06": {"rho_lambda_1e-16_ohm_m2": {"along a": 69.8, "along c": 19.4, "mean": 37.4}, "mean_speed_1e5_m_s": 3.01, "ballistic_conductance_1e15_S_m2": {"(0001)": 0.304, "(10-10)": 0.131, "(11-20)": 0.133, "(10-11)": 0.246}}, "r²SCAN with spin–orbit coupling": {"rho_lambda_1e-16_ohm_m2": {"along a": 86.8, "along c": 25.1, "mean": 47.7}, "mean_speed_1e5_m_s": 1.95, "ballistic_conductance_1e15_S_m2": {"(0001)": 0.237, "(10-10)": 0.107, "(11-20)": 0.109, "(10-11)": 0.192}}}, "at_0_K": {"Hall_coefficient_1e-10_m3_C": {"r²SCAN": {"equal_mean_free_paths": {"field along a": -10.6, "field along c": -24.1, "mean": -15.1}, "equal_relaxation_times": {"field along a": -8.05, "field along c": -4.33, "mean": -6.81}}, "r²SCAN with spin–orbit coupling": {"equal_mean_free_paths": {"field along a": -10.2, "field along c": -38.6, "mean": -19.7}, "equal_relaxation_times": {"field along a": -10.3, "field along c": -24.6, "mean": -15.0}}}, "largest_change_of_a_component_with_finer_meshes_and_sheets_in_r²SCAN": {"equal_mean_free_paths": {"1e-10_m3_C": 0.13, "percent_of_the_largest_component": 0.5}, "equal_relaxation_times": {"1e-10_m3_C": 0.13, "percent_of_the_largest_component": 1.6}}}, "copper_calculated_likewise": {"Hall_coefficient_at_295_K_1e-10_m3_C": {"with_the_phonons'_scattering": {"r²SCAN": -0.399, "PBEsol": -0.389, "RPBE": -0.477}, "equal_mean_free_paths": {"r²SCAN": -0.357, "PBEsol": -0.358, "LAK": -0.35, "HSE06": -0.375}, "equal_relaxation_times": {"r²SCAN": -0.452, "PBEsol": -0.453, "LAK": -0.444, "HSE06": -0.472}}, "transverse_magnetoresistance_at_100_T_nm_percent": {"r²SCAN": 0.027, "PBEsol": 0.027, "LAK": 0.027, "HSE06": 0.028}}, "structure_in_r²SCAN": {"conventional_cell": {"lengths_A": [9.7233, 9.7233, 7.1567], "angles_deg": [90.0, 90.0, 120.0]}, "primitive_vectors_A": [[9.7233, 0.0, 0.0], [-4.8616, 8.4206, 0.0], [0.0, 0.0, 7.1567]], "fractional_sites": [["La", 0.3333, 0.6667, 0.0], ["La", 0.6667, 0.3333, 0.5], ["La", 0.6667, 0.3333, 0.0], ["La", 0.3333, 0.6667, 0.5], ["La", 0.2296, 0.0, 0.25], ["La", 0.0, 0.2296, 0.25], ["La", 0.7704, 0.7704, 0.25], ["La", 0.7704, 0.0, 0.75], ["La", 0.0, 0.7704, 0.75], ["La", 0.2296, 0.2296, 0.75], ["Ru", 0.0, 0.0, 0.0], ["Ru", 0.0, 0.0, 0.5], ["Pb", 0.5898, 0.0, 0.25], ["Pb", 0.0, 0.5898, 0.25], ["Pb", 0.4102, 0.4102, 0.25], ["Pb", 0.4102, 0.0, 0.75], ["Pb", 0.0, 0.4102, 0.75], ["Pb", 0.5898, 0.5898, 0.75]]}, "notes_on_the_results": {"doubts": ["In HSE06 the program warned of a possible lower state, with a gap or unpaired spins, though true metals can get that warning too. None was searched for.", "The mean Hall coefficient's sign depends on the scattering: r²SCAN's for equal paths is the opposite of that for equal times, and so may be wrong.", "In r²SCAN its ρλ differs 3.1-fold between directions, so a polycrystal's Hall coefficient can lie far from this mean.", "In r²SCAN with spin–orbit coupling the Hall tensor's terms change sharply with energy, which our row of energies may not resolve, so at 295 K it may be 10% off or more."]}, "run_times": ["r²SCAN relaxation of the crystal, with a search for lower electronic states, in our DFT code (18 atoms): 270 s on 32 vCPUs (AMD EPYC).", "r²SCAN Fermi sheets at 295 K, with their orbits in a magnetic field, in our DFT code, in which at least one calculation stopped for want of memory: 222 s on 16 vCPUs (AMD EPYC).", "r²SCAN Fermi sheets at 295 K, with their orbits in a magnetic field, in our DFT code (18 atoms): 63 s on 16 vCPUs (AMD EPYC).", "r²SCAN Fermi sheets at 0 K, with their orbits in a magnetic field, in our DFT code, 2 runs (18 atoms): 69 to 245 s each on 16 vCPUs (Intel Xeon).", "PBEsol Fermi sheets at 295 K, with their orbits in a magnetic field, in our DFT code, in which at least one calculation stopped for want of memory: 675 s on 16 vCPUs (Intel Xeon).", "PBEsol Fermi sheets at 295 K, with their orbits in a magnetic field, in our DFT code (18 atoms): 94 s on 16 vCPUs (AMD EPYC).", "LAK Fermi sheets at 295 K, with their orbits in a magnetic field, in our DFT code, in which at least one calculation stopped for want of memory: 239 s on 16 vCPUs (Intel Xeon).", "LAK Fermi sheets at 295 K, with their orbits in a magnetic field, in our DFT code (18 atoms): 189 s on 16 vCPUs (Intel Xeon).", "HSE06 Fermi sheets at 295 K, with their orbits in a magnetic field, in our DFT code, in which at least one calculation stopped for want of memory: 570 s on 16 vCPUs (Intel Xeon).", "HSE06 Fermi sheets at 295 K, with their orbits in a magnetic field, in our DFT code (18 atoms): 96 s on 16 vCPUs (Intel Xeon).", "r²SCAN with spin–orbit coupling Fermi sheets at 295 K, with their orbits in a magnetic field, in our DFT code, in which at least one calculation stopped for want of memory: 668 s on 16 vCPUs (AMD EPYC).", "r²SCAN with spin–orbit coupling Fermi sheets at 295 K, with their orbits in a magnetic field, in our DFT code (18 atoms): 267 s on 16 vCPUs (AMD EPYC).", "r²SCAN with spin–orbit coupling Fermi sheets at 0 K, with their orbits in a magnetic field, in our DFT code (18 atoms): 800 s on 16 vCPUs (Intel Xeon).", "r²SCAN Fermi sheets at 295 K, for the sum over their triangles, in our DFT code, 2 runs (18 atoms): 561 to 1,369 s each on 16 vCPUs (Intel Xeon).", "PBEsol Fermi sheets at 295 K, for the sum over their triangles, in our DFT code (18 atoms): 746 s on 16 vCPUs (AMD EPYC).", "LAK Fermi sheets at 295 K, for the sum over their triangles, in our DFT code (18 atoms): 605 s on 16 vCPUs (Intel Xeon).", "HSE06 Fermi sheets at 295 K, for the sum over their triangles, in our DFT code, 2 runs (18 atoms): 1,582 to 1,851 s each on 16 vCPUs (AMD EPYC, Intel Xeon).", "r²SCAN with spin–orbit coupling Fermi sheets at 295 K, for the sum over their triangles, in our DFT code, in which at least one calculation stopped for want of memory: 252 s on 16 vCPUs (AMD EPYC).", "r²SCAN with spin–orbit coupling Fermi sheets at 295 K, for the sum over their triangles, in our DFT code (18 atoms): 718 s on 32 vCPUs (AMD EPYC)."]}